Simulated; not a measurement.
{"formula": "Ti6GeSi2", "space_group": "P-62m", "property": "orbital make-up of the electronic states", "method": {"name": "r²SCAN, with Löwdin's projections of the states", "program": "our DFT code", "known_error": "In our tests on 61 crystals, our DFT code and VASP agreed within 0.05 eV on a centre and 1 point on a share nine times in ten, but another choice of orbitals often changes a share by 10 to 60% of itself, and typically moves a centre by 0.1 eV, or by 0.3 for an early metal's d and 0.7 for a metal's p."}, "notes": ["Our DFT code projects the states on free atoms' orbitals, made orthogonal by Löwdin's method, and our own script averages over energy, so counts and shares are approximate.", "A shell's centre is the mean energy of the middle 80% of its filled states, over all its element's atoms, and its marks are the means around their 10% and 90% points. Its count includes its share of the bonds, so a formally empty shell has one too.", "Energies are from the Fermi level, and states are counted down to −17 eV. A shell may have gaps between its marks, so its centre is a mean and needn't be a level. Weight in a distant band can pull a mark far out, and the centre too.", "Densities of states are of both spins, and are converged to about 5%, except beside narrow peaks and in dips. Those at the Fermi level are averaged over about 0.1 eV, so beside a steep edge they take in its tail.", "The rest of the states lies in shells that aren't named, such as most elements' outer s, or in no orbital, as between the atoms. Most metals' empty p shells aren't projected on, so their neighbours' counts and shares take in part of that weight."], "structure": {"cell": {"a": 6.899, "c": 3.462}, "sites": [["Ti", "3f", 0.406, 0, 0], ["Ti", "3g", 0.7363, 0, 0.5], ["Ge", "1a", 0, 0, 0], ["Si", "2d", "1/3", "2/3", 0.5]], "relaxed_in": "r²SCAN", "starting_structure": "a calculated one from the Open Quantum Materials Database"}, "values": {"filled_shells": {"Ti 3d": {"electrons_per_atom": 3.0, "centre_eV": -1.4, "lower_mark_eV": -4.2, "upper_mark_eV": -0.3}, "Ge 4s": {"electrons_per_atom": 1.3, "centre_eV": -9.24, "lower_mark_eV": -10.1, "upper_mark_eV": -6.8}, "Ge 4p": {"electrons_per_atom": 3.3, "centre_eV": -3.05, "lower_mark_eV": -4.6, "upper_mark_eV": -1.5}, "Si 3p": {"electrons_per_atom": 3.2, "centre_eV": -2.86, "lower_mark_eV": -4.5, "upper_mark_eV": -1.5}}, "states_at_the_fermi_level_per_eV_per_atom": 0.57, "mean_states_per_eV_per_atom_in_ranges_from_the_fermi_level": {"−1.5 to 0 eV": 0.97, "−0.3 to 0 eV": 0.74, "0 to 0.3 eV": 0.43, "0 to 1.5 eV": 0.75}, "shares_at_the_fermi_level_percent": {"Ti 3d": 89, "Si 3p": 4, "the rest": 6}, "states_at_the_fermi_level_per_eV_per_atom_of_its_element": {"Ti 3d": 0.76, "Ge 4s": 0.012, "Ge 4p": 0.026, "Si 3p": 0.098}}, "ground_state": {"method": "r²SCAN", "program": "our DFT code", "energy_above_hull_meV_per_atom": 25, "magnetic_order": "none"}, "notes_on_the_results": {"notes": ["Within 1.5 eV of the Fermi level the density of states, per eV and atom and averaged over about 0.1 eV, is highest (1.94) at +0.75 eV. It stays above half of that from +0.63 to +1.03 eV. Within 1.5 eV of the Fermi level it is lowest (0.30) at +0.50 eV."]}, "run_times": {"this_property": ["Our DFT code, r²SCAN single point with density of states (9 atoms, 360 k-points, 2,299-point k-mesh for the density of states): 51 s on 4 vCPUs (AMD EPYC)."]}}